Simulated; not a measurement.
{"material": "Re on β-Ga₂O₃(100)", "family": "contacts to zinc oxide and gallium oxide", "design": {"semiconductor": "beta-Ga2O3", "face": "(100)", "contact": "Re"}, "name": "Re on β-Ga₂O₃(100)", "semiconductor": "beta-Ga2O3", "semiconductor_face": "(100)", "contact": "Re", "contact_structure": "hcp", "contact_space_group": "P6_3/mmc", "spin": "none, so any magnetic order is left out", "terminating_element": null, "segregated_element": null, "method": "Periodic cells of alternating semiconductor and contact, each with two interfaces and its own orientation of the contact, which takes the strain. The learned potential PET-MAD chose each cell's endings and arrangement. The DFT code then relaxed all but the semiconductor's middle in r²SCAN (PAW, 480 eV). A barrier joins r²SCAN's Fermi level to the bulk's HSE06 band edges through the electrostatic potential in that middle. It and the interface energy are means of the cell's two interfaces. The interface energy is against the bulk semiconductor and the strained contact, whose strain energy is the learned potential's, at the chemical potentials given, which are in the middle of any range that is left free, and against the pure element for any added atoms. That with no reservoir has each cell at the potentials that favour it least, of those that the two crystals allow. A relaxation has settled once its forces are under 0.12 eV/Å and the next step promises under 0.03 eV, or once they are under 0.35 eV/Å and two steps have gained under 0.03 eV.", "check_against_measurements": {"summary": "This method failed its comparison with measurements on such contacts. Against published electron barriers of 28 contacts on ZnO and β-Ga₂O₃, it was 0.57 eV off (root mean square), and 0.28 eV too low on average. The difference between two contacts was 0.75 eV off, which is worse than the 0.25 eV of predicting none, as it makes barriers vary with the metal far more than measured ones do. Compounds and interface energies are unchecked. That comparison came before the search was made to favour stoichiometric faces, and a rerun of most of its cases was still worse than predicting none. The calculated gaps of ZnO and β-Ga₂O₃ are only 2.50 and 4.19 eV, against a measured 3.35 (as quoted in Allen's thesis, University of Canterbury, 2008) and 4.88 (as quoted by Mock et al., Physical Review B 96, 245205, 2017), so hole barriers are probably too low. So these values are this method's, and aren't known to be a real contact's.", "properties": {}}, "notes": ["every interface is clean and at 0 K; the search lets the outer 3 to 4 Å of each crystal mix, which for a reactive metal can take up most or all of the contact, as that may be only 11 Å thick", "the search is short and can miss the lowest arrangement, and the barriers have no image lowering or band bending", "the k-mesh is shifted to leave out the zone's centre, so states at a band's very edge aren't sampled; a negative barrier means that the Fermi level lies in the band, and its size is rough", "in choosing the cells, any more or less O than a stoichiometric face has was priced at whichever end of the semiconductor's range of chemical potentials favours it least"], "caution": "Some of these results are doubtful; see the notes after them.", "electron_barrier_eV": 0.63, "hole_barrier_eV": 3.56, "hse06_band_gap_eV": 4.19, "interface_energy_J_per_m2": 2.61, "interface_energy_with_no_reservoir_J_per_m2": 2.8, "values_are": "means over the cells", "cells_without_a_result": 0, "barrier_standard_error_eV": 0.32, "barrier_standard_error_is": "from the difference between a cell's two interfaces", "chemical_potentials_against_the_elements_eV": {"Ga": -2.61, "O": -1.74, "Re": 0.0}, "cells": [{"contact_face": "(10-10)", "contact_strains_percent": [5.3, 2.2], "area_angstrom2": 52.9, "formula": "Ga48O73Re48", "electron_barrier_eV": 0.64, "hole_barrier_eV": 3.55, "interface_energy_J_per_m2": 2.5, "rough_electron_barriers_at_the_semiconductors_upper_and_lower_faces_from_the_field_in_its_middle_eV": [0.27, 1.0], "k_mesh": [6, 4, 1], "largest_force_eV_per_angstrom": 0.123, "relaxation_settled": true, "thickest_mixed_layer_angstrom": 0.0, "contact_atoms": 48, "contact_atoms_over_3.6_angstrom_from_the_semiconductors": 30, "structure_from_the_learned_potential": {"lattice_angstrom": [[0.0, 5.808, 0.0], [-9.115, 0.0, 0.0], [4.029, 1.323, 38.168]], "species": ["Re", "Re", "Re", "Re", "Re", "Re", "Re", "Re", "Re", "Re", "Re", "Re", "Re", "Re", "Re", "Re", "O", "Ga", "O", "O", "O", "O", "Ga", "O", "Ga", "Ga", "Ga", "Ga", "O", "O", "O", "O", "O", "O", "Ga", "Ga", "Ga", "Ga", "Ga", "Ga", "O", "O", "O", "O", "O", "O", "O", "O", "O", "O", "O", "O", "Ga", "Ga", "Ga", "Ga", "Ga", "Ga", "O", "O", "O", "O", "O", "O", "Ga", "Ga", "Ga", "Ga", "Ga", "Ga", "O", "O", "O", "O", "O", "O", "O", "O", "O", "O", "O", "O", "Ga", "Ga", "Ga", "Ga", "Ga", "Ga", "O", "O", "O", "O", "O", "O", "Ga", "Ga", "Ga", "Ga", "Ga", "Ga", "O", "O", "O", "O", "O", "O", "O", "O", "O", "O", "O", "Ga", "Ga", "O", "Ga", "Ga", "Ga", "Ga", "O", "O", "O", "O", "O", "O", "Ga", "Ga", "Ga", "Ga", "O", "O", "O", "O", "O", "O", "Ga", "Ga", "O", "Re", "Re", "Re", "Re", "Re", "Re", "Re", "Re", "Re", "Re", "Re", "Re", "Re", "Re", "Re", "Re", "Re", "Re", "Re", "Re", "Re", "Re", "Re", "Re", "Re", "Re", "Re", "Re", "Re", "Re", "Re", "Re"], "cartesian_positions_angstrom": [[-8.841, 1.594, -15.881], [-4.298, 4.47, -15.87], [-4.266, 1.592, -15.869], [-8.831, 4.498, -15.86], [-1.945, 3.043, -15.173], [-1.958, 0.132, -15.138], [-6.573, 0.141, -15.056], [-6.564, 3.026, -15.042], [-4.284, 0.107, -13.687], [-4.286, 3.044, -13.644], [-8.78, 0.169, -13.613], [-8.807, 3.068, -13.59], [-2.052, 4.425, -12.924], [-2.081, 1.621, -12.923], [-6.469, 1.563, -12.777], [-6.743, 4.512, -12.706], [-3.13, 0.118, -12.034], [-9.087, 2.899, -10.937], [-4.869, 1.715, -10.952], [-1.443, 1.632, -10.916], [-7.546, 1.646, -10.915], [-1.505, 4.263, -10.881], [-3.199, 3.009, -10.834], [-4.616, 4.274, -10.722], [-6.148, 3.137, -10.551], [-7.532, 5.652, -10.269], [-4.588, 0.147, -9.971], [-1.481, 0.049, -9.915], [-8.988, 0.008, -9.067], [-6.143, 0.039, -8.984], [-9.082, 2.928, -8.984], [-3.044, 0.142, -8.981], [-3.071, 2.888, -8.937], [-6.109, 2.908, -8.726], [-1.51, 2.933, -7.935], [-4.531, 2.952, -7.775], [-7.667, 2.919, -7.776], [-9.097, 5.751, -7.065], [-6.1, 5.736, -7.054], [-3.03, 5.776, -7.035], [-1.513, 4.556, -7.088], [-4.538, 4.57, -6.961], [-7.623, 4.523, -6.915], [-1.492, 1.363, -6.938], [-4.545, 1.347, -6.872], [-7.628, 1.326, -6.86], [-3.012, 0.157, -5.064], [-0.029, 0.152, -5.063], [-6.074, 0.154, -5.064], [-3.038, 2.77, -4.931], [0.0, 2.77, -4.931], [-6.076, 2.77, -4.931], [-1.519, 1.561, -4.864], [-7.596, 1.561, -4.864], [-4.557, 1.561, -4.864], [-3.038, 4.38, -4.054], [0.0, 4.38, -4.054], [-6.076, 4.38, -4.054], [-1.519, 4.423, -3.02], [-7.596, 4.423, -3.02], [-4.557, 4.423, -3.02], [-1.519, 1.426, -2.931], [-7.596, 1.426, -2.931], [-4.557, 1.426, -2.931], [0.0, 1.469, -1.897], [-6.076, 1.469, -1.897], [-3.038, 1.469, -1.897], [-1.519, 4.288, -1.087], [-7.596, 4.288, -1.087], [-4.557, 4.288, -1.087], [0.0, 3.079, -1.02], [-6.076, 3.079, -1.02], [-3.038, 3.079, -1.02], [0.0, 5.69, -0.913], [-6.076, 5.69, -0.913], [-3.038, 5.69, -0.913], [-1.519, 4.504, 0.913], [-7.596, 4.504, 0.913], [-4.557, 4.504, 0.913], [-1.519, 1.308, 1.02], [-7.596, 1.308, 1.02], [-4.557, 1.308, 1.02], [0.0, 0.099, 1.087], [-6.076, 0.099, 1.087], [-3.038, 0.099, 1.087], [-1.519, 2.918, 1.897], [-7.596, 2.918, 1.897], [-4.557, 2.918, 1.897], [0.0, 2.961, 2.931], [-6.076, 2.961, 2.931], [-3.038, 2.961, 2.931], [0.0, 5.772, 3.02], [-6.076, 5.772, 3.02], [-3.038, 5.772, 3.02], [-7.596, 0.006, 4.054], [-4.557, 0.006, 4.054], [-1.519, 0.006, 4.054], [0.0, 2.826, 4.864], [-6.076, 2.826, 4.864], [-3.038, 2.826, 4.864], [-7.596, 1.616, 4.931], [-4.557, 1.616, 4.931], [-1.519, 1.616, 4.931], [-7.636, 4.237, 5.074], [-4.548, 4.234, 5.068], [-1.488, 4.238, 5.082], [-6.103, 3.062, 6.867], [-3.004, 3.054, 6.889], [-6.102, 5.646, 6.956], [-0.012, 3.022, 6.984], [-3.002, 5.657, 6.985], [-4.548, 4.469, 7.02], [-7.62, 4.45, 7.029], [-0.014, 5.682, 7.134], [-1.506, 4.44, 7.057], [-6.159, 1.461, 7.764], [-2.97, 1.464, 7.818], [-0.001, 1.476, 8.054], [-4.58, 1.485, 8.72], [-4.531, 4.338, 8.956], [-7.569, 4.324, 8.982], [-7.527, 1.48, 9.03], [-1.548, 4.327, 9.055], [-1.578, 1.484, 9.092], [-6.052, 4.358, 9.959], [-9.1, 4.365, 9.986], [-3.051, 4.358, 10.08], [-4.62, 1.46, 10.534], [-8.977, 0.134, 10.939], [-8.97, 2.794, 10.956], [-3.291, 0.147, 11.002], [-5.962, 0.099, 10.999], [-3.3, 2.772, 11.025], [-5.959, 2.817, 11.016], [-1.697, 1.46, 11.057], [-7.54, 1.462, 11.05], [-1.478, 4.366, 12.146], [-4.785, 5.807, 12.932], [-4.78, 2.925, 12.933], [-0.338, 5.845, 13.022], [-0.341, 2.888, 13.025], [-7.067, 1.457, 13.744], [-7.035, 4.362, 13.776], [-2.546, 1.455, 13.809], [-2.555, 4.361, 13.846], [-4.817, 1.46, 15.195], [-4.83, 4.364, 15.207], [-0.206, 1.46, 15.278], [-0.211, 4.366, 15.258], [-7.096, 5.817, 16.01], [-7.098, 2.909, 16.011], [-2.512, 5.826, 16.042], [-2.51, 2.9, 16.04], [-0.25, 2.91, 17.628], [-4.791, 2.91, 17.597], [-0.249, 5.816, 17.628], [-4.792, 5.82, 17.599], [-2.533, 1.459, 18.411], [-7.056, 1.458, 18.368], [-2.537, 4.361, 18.399], [-7.053, 4.363, 18.363], [-0.24, 1.457, 19.937], [-4.802, 1.461, 19.94], [-0.24, 4.362, 19.928], [-4.799, 4.369, 19.933], [-2.505, 5.81, 20.726], [-7.085, 5.816, 20.676], [-2.499, 2.912, 20.737], [-7.091, 2.907, 20.674]]}, "structure_relaxed_in_r2scan": {"lattice_angstrom": [[0.0, 5.808, 0.0], [-9.115, 0.0, 0.0], [4.325, 1.428, 38.232]], "species": ["Re", "Re", "Re", "Re", "Re", "Re", "Re", "Re", "Re", "Re", "Re", "Re", "Re", "Re", "Re", "Re", "O", "Ga", "O", "O", "O", "O", "Ga", "O", "Ga", "Ga", "Ga", "Ga", "O", "O", "O", "O", "O", "O", "Ga", "Ga", "Ga", "Ga", "Ga", "Ga", "O", "O", "O", "O", "O", "O", "O", "O", "O", "O", "O", "O", "Ga", "Ga", "Ga", "Ga", "Ga", "Ga", "O", "O", "O", "O", "O", "O", "Ga", "Ga", "Ga", "Ga", "Ga", "Ga", "O", "O", "O", "O", "O", "O", "O", "O", "O", "O", "O", "O", "Ga", "Ga", "Ga", "Ga", "Ga", "Ga", "O", "O", "O", "O", "O", "O", "Ga", "Ga", "Ga", "Ga", "Ga", "Ga", "O", "O", "O", "O", "O", "O", "O", "O", "O", "O", "O", "Ga", "Ga", "O", "Ga", "Ga", "Ga", "Ga", "O", "O", "O", "O", "O", "O", "Ga", "Ga", "Ga", "Ga", "O", "O", "O", "O", "O", "O", "Ga", "Ga", "O", "Re", "Re", "Re", "Re", "Re", "Re", "Re", "Re", "Re", "Re", "Re", "Re", "Re", "Re", "Re", "Re", "Re", "Re", "Re", "Re", "Re", "Re", "Re", "Re", "Re", "Re", "Re", "Re", "Re", "Re", "Re", "Re"], "cartesian_positions_angstrom": [[-9.147, 1.484, -15.977], [-4.588, 4.334, -15.947], [-4.601, 1.484, -15.986], [-9.152, 4.362, -15.923], [-2.322, 2.942, -15.236], [-2.326, 0.012, -15.214], [-6.804, -0.019, -15.098], [-6.837, 2.872, -15.145], [-4.562, 0.03, -13.727], [-4.627, 2.905, -13.672], [-9.19, 0.072, -13.734], [-9.096, 2.951, -13.668], [-2.26, 4.346, -12.975], [-2.327, 1.567, -12.963], [-6.808, 1.451, -12.896], [-7.212, 4.359, -12.738], [-3.308, 0.034, -12.107], [-9.125, 2.918, -10.934], [-4.665, 1.744, -10.773], [-1.547, 1.63, -10.951], [-7.595, 1.618, -10.942], [-1.594, 4.238, -10.9], [-3.154, 2.976, -10.646], [-4.546, 4.239, -10.58], [-6.058, 3.092, -10.712], [-7.559, 5.64, -10.285], [-4.59, 0.121, -9.924], [-1.516, 0.036, -9.94], [-9.041, -0.019, -9.061], [-6.182, 0.045, -8.982], [-9.125, 2.928, -8.956], [-3.027, 0.122, -8.924], [-3.028, 2.907, -8.774], [-6.137, 2.938, -8.809], [-1.482, 2.951, -7.821], [-4.592, 2.96, -7.806], [-7.658, 2.93, -7.828], [-9.099, 5.762, -7.065], [-6.119, 5.745, -7.064], [-3.044, 5.763, -7.019], [-1.5, 4.568, -6.971], [-4.572, 4.571, -6.947], [-7.633, 4.524, -6.92], [-1.485, 1.354, -6.869], [-4.583, 1.353, -6.862], [-7.631, 1.343, -6.858], [-3.032, 0.163, -5.036], [-0.005, 0.164, -5.021], [-6.081, 0.161, -5.036], [-3.038, 2.77, -4.931], [0.0, 2.77, -4.931], [-6.076, 2.77, -4.931], [-1.519, 1.561, -4.864], [-7.596, 1.561, -4.864], [-4.557, 1.561, -4.864], [-3.038, 4.38, -4.054], [0.0, 4.38, -4.054], [-6.076, 4.38, -4.054], [-1.519, 4.423, -3.02], [-7.596, 4.423, -3.02], [-4.557, 4.423, -3.02], [-1.519, 1.426, -2.931], [-7.596, 1.426, -2.931], [-4.557, 1.426, -2.931], [0.0, 1.469, -1.897], [-6.076, 1.469, -1.897], [-3.038, 1.469, -1.897], [-1.519, 4.288, -1.087], [-7.596, 4.288, -1.087], [-4.557, 4.288, -1.087], [0.0, 3.079, -1.02], [-6.076, 3.079, -1.02], [-3.038, 3.079, -1.02], [0.0, 5.69, -0.913], [-6.076, 5.69, -0.913], [-3.038, 5.69, -0.913], [-1.519, 4.504, 0.913], [-7.596, 4.504, 0.913], [-4.557, 4.504, 0.913], [-1.519, 1.308, 1.02], [-7.596, 1.308, 1.02], [-4.557, 1.308, 1.02], [0.0, 0.099, 1.087], [-6.076, 0.099, 1.087], [-3.038, 0.099, 1.087], [-1.519, 2.918, 1.897], [-7.596, 2.918, 1.897], [-4.557, 2.918, 1.897], [0.0, 2.961, 2.931], [-6.076, 2.961, 2.931], [-3.038, 2.961, 2.931], [0.0, 5.772, 3.02], [-6.076, 5.772, 3.02], [-3.038, 5.772, 3.02], [-7.596, 0.006, 4.054], [-4.557, 0.006, 4.054], [-1.519, 0.006, 4.054], [0.0, 2.826, 4.864], [-6.076, 2.826, 4.864], [-3.038, 2.826, 4.864], [-7.596, 1.616, 4.931], [-4.557, 1.616, 4.931], [-1.519, 1.616, 4.931], [-7.624, 4.229, 5.039], [-4.55, 4.227, 5.037], [-1.5, 4.23, 5.046], [-6.094, 3.054, 6.846], [-3.015, 3.045, 6.867], [-6.095, 5.652, 6.921], [-0.007, 3.024, 6.921], [-3.012, 5.66, 6.955], [-4.552, 4.467, 7.011], [-7.613, 4.452, 7.022], [-0.009, 5.68, 7.046], [-1.509, 4.444, 7.045], [-6.133, 1.454, 7.786], [-2.999, 1.457, 7.834], [0.005, 1.464, 7.994], [-4.582, 1.477, 8.764], [-4.545, 4.336, 8.917], [-7.59, 4.336, 8.952], [-7.544, 1.474, 8.972], [-1.529, 4.335, 9.002], [-1.555, 1.476, 9.015], [-6.06, 4.356, 9.938], [-9.106, 4.363, 9.992], [-3.052, 4.354, 10.02], [-4.606, 1.457, 10.628], [-8.992, 0.146, 10.93], [-8.98, 2.784, 10.952], [-3.226, 0.14, 10.922], [-5.988, 0.094, 10.962], [-3.233, 2.774, 10.948], [-5.986, 2.823, 10.982], [-1.698, 1.456, 10.99], [-7.524, 1.46, 11.028], [-1.448, 4.368, 12.198], [-4.802, 5.806, 12.975], [-4.809, 2.922, 12.977], [-0.337, 5.873, 13.032], [-0.34, 2.86, 13.031], [-7.055, 1.447, 13.776], [-7.088, 4.368, 13.802], [-2.551, 1.465, 13.825], [-2.603, 4.36, 13.865], [-4.827, 1.458, 15.226], [-4.825, 4.36, 15.249], [-0.256, 1.461, 15.328], [-0.234, 4.361, 15.277], [-7.115, 5.816, 16.038], [-7.118, 2.905, 16.027], [-2.554, 5.835, 16.077], [-2.55, 2.892, 16.084], [-0.232, 2.914, 17.634], [-4.826, 2.905, 17.614], [-0.277, 5.8, 17.62], [-4.798, 5.815, 17.604], [-2.52, 1.453, 18.428], [-7.124, 1.462, 18.344], [-2.582, 4.364, 18.396], [-7.093, 4.357, 18.375], [-0.177, 1.428, 19.956], [-4.926, 1.451, 19.945], [-0.373, 4.358, 19.937], [-4.711, 4.369, 19.943], [-2.536, 5.825, 20.737], [-7.065, 5.806, 20.679], [-2.549, 2.874, 20.754], [-7.08, 2.912, 20.69]]}}, {"contact_face": "(0001)", "contact_strains_percent": [5.3, -4.6], "area_angstrom2": 52.9, "formula": "Ga45O68Re56", "electron_barrier_eV": 0.62, "hole_barrier_eV": 3.57, "interface_energy_J_per_m2": 2.72, "rough_electron_barriers_at_the_semiconductors_upper_and_lower_faces_from_the_field_in_its_middle_eV": [0.09, 1.15], "k_mesh": [6, 4, 1], "largest_force_eV_per_angstrom": 0.116, "relaxation_settled": true, "thickest_mixed_layer_angstrom": 0.0, "contact_atoms": 56, "contact_atoms_over_3.6_angstrom_from_the_semiconductors": 38, "structure_from_the_learned_potential": {"lattice_angstrom": [[0.0, 5.808, 0.0], [-9.115, 0.0, 0.0], [-2.437, 1.131, 38.781]], "species": ["Re", "Re", "Re", "Re", "Re", "Re", "Re", "Re", "Re", "Re", "Re", "Re", "Re", "Re", "Re", "Re", "O", "O", "O", "O", "O", "Ga", "Ga", "Ga", "Ga", "Ga", "O", "O", "O", "O", "O", "O", "Ga", "Ga", "Ga", "Ga", "Ga", "Ga", "O", "O", "O", "O", "O", "O", "O", "O", "O", "O", "O", "O", "Ga", "Ga", "Ga", "Ga", "Ga", "Ga", "O", "O", "O", "O", "O", "O", "Ga", "Ga", "Ga", "Ga", "Ga", "Ga", "O", "O", "O", "O", "O", "O", "O", "O", "O", "O", "O", "O", "Ga", "Ga", "Ga", "Ga", "Ga", "Ga", "O", "O", "O", "O", "O", "O", "Ga", "Ga", "Ga", "Ga", "Ga", "Ga", "O", "O", "O", "O", "O", "O", "O", "O", "O", "O", "O", "Ga", "Ga", "Ga", "O", "Ga", "Ga", "Ga", "O", "O", "O", "O", "O", "O", "Ga", "Ga", "Ga", "Ga", "O", "O", "O", "Re", "Re", "Re", "Re", "Re", "Re", "Re", "Re", "Re", "Re", "Re", "Re", "Re", "Re", "Re", "Re", "Re", "Re", "Re", "Re", "Re", "Re", "Re", "Re", "Re", "Re", "Re", "Re", "Re", "Re", "Re", "Re", "Re", "Re", "Re", "Re", "Re", "Re", "Re", "Re"], "cartesian_positions_angstrom": [[-5.175, 4.739, -15.234], [-7.484, 0.382, -15.268], [-5.147, 1.811, -15.228], [-2.884, 0.37, -15.226], [-0.636, 1.841, -15.241], [-7.464, 3.258, -15.225], [-0.627, 4.734, -15.213], [-2.898, 3.247, -15.167], [-5.858, 3.273, -13.182], [-5.854, 0.437, -13.147], [-3.636, 4.668, -13.122], [-8.082, 4.735, -13.137], [-8.161, 1.785, -13.108], [-1.31, 3.392, -13.067], [-1.305, 0.409, -13.054], [-3.566, 1.679, -12.919], [-4.954, 1.185, -11.422], [-4.254, 4.328, -11.128], [-7.674, 4.682, -11.091], [-7.814, 1.775, -11.061], [-1.32, 3.808, -10.872], [-3.021, 2.925, -10.769], [-8.683, 3.273, -10.482], [-1.512, 0.008, -10.411], [-4.578, -0.036, -10.021], [-7.625, 0.334, -9.933], [-2.963, 0.076, -9.164], [-0.106, 0.07, -9.071], [-6.079, 0.107, -8.997], [-3.051, 2.858, -8.913], [-6.128, 2.933, -8.862], [-9.028, 2.899, -8.727], [-4.62, 2.933, -7.893], [-1.53, 2.942, -7.834], [-7.486, 2.974, -7.684], [-3.027, -0.024, -7.103], [-0.031, 5.774, -7.069], [-6.055, 5.774, -7.028], [-4.525, 4.577, -7.068], [-1.54, 4.558, -7.008], [-7.602, 4.617, -6.924], [-1.532, 1.351, -6.899], [-4.532, 1.351, -6.901], [-7.597, 1.331, -6.85], [-3.038, 0.152, -5.071], [-0.022, 0.158, -5.057], [-6.05, 0.158, -5.048], [-3.038, 2.77, -4.931], [0.0, 2.77, -4.931], [-6.076, 2.77, -4.931], [-1.519, 1.561, -4.864], [-7.596, 1.561, -4.864], [-4.557, 1.561, -4.864], [-3.038, 4.38, -4.054], [0.0, 4.38, -4.054], [-6.076, 4.38, -4.054], [-1.519, 4.423, -3.02], [-7.596, 4.423, -3.02], [-4.557, 4.423, -3.02], [-1.519, 1.426, -2.931], [-7.596, 1.426, -2.931], [-4.557, 1.426, -2.931], [0.0, 1.469, -1.897], [-6.076, 1.469, -1.897], [-3.038, 1.469, -1.897], [-1.519, 4.288, -1.087], [-7.596, 4.288, -1.087], [-4.557, 4.288, -1.087], [0.0, 3.079, -1.02], [-6.076, 3.079, -1.02], [-3.038, 3.079, -1.02], [0.0, 5.69, -0.913], [-6.076, 5.69, -0.913], [-3.038, 5.69, -0.913], [-1.519, 4.504, 0.913], [-7.596, 4.504, 0.913], [-4.557, 4.504, 0.913], [-1.519, 1.308, 1.02], [-7.596, 1.308, 1.02], [-4.557, 1.308, 1.02], [0.0, 0.099, 1.087], [-6.076, 0.099, 1.087], [-3.038, 0.099, 1.087], [-1.519, 2.918, 1.897], [-7.596, 2.918, 1.897], [-4.557, 2.918, 1.897], [0.0, 2.961, 2.931], [-6.076, 2.961, 2.931], [-3.038, 2.961, 2.931], [0.0, 5.772, 3.02], [-6.076, 5.772, 3.02], [-3.038, 5.772, 3.02], [-7.596, 0.006, 4.054], [-4.557, 0.006, 4.054], [-1.519, 0.006, 4.054], [0.0, 2.826, 4.864], [-6.076, 2.826, 4.864], [-3.038, 2.826, 4.864], [-7.596, 1.616, 4.931], [-4.557, 1.616, 4.931], [-1.519, 1.616, 4.931], [-7.643, 4.219, 5.069], [-4.511, 4.254, 5.079], [-1.524, 4.249, 5.098], [-3.055, 3.12, 6.894], [-6.07, 3.064, 6.831], [-9.12, 2.953, 6.965], [-6.106, 5.608, 6.866], [-9.091, 5.638, 7.043], [-4.588, 4.463, 7.067], [-1.436, 4.402, 7.039], [-7.612, 4.391, 7.099], [-3.046, 5.683, 7.336], [-6.145, 1.426, 7.622], [-3.129, 1.707, 8.014], [-9.18, 1.371, 8.05], [-7.495, 1.444, 8.898], [-4.764, 1.494, 8.894], [-1.66, 1.282, 9.022], [-1.439, 4.178, 8.986], [-4.523, 4.396, 9.036], [-7.53, 4.247, 9.048], [-2.876, 5.263, 9.356], [0.04, 3.976, 10.072], [-6.007, 4.424, 10.225], [-6.161, 1.488, 10.361], [0.034, 0.075, 11.001], [-3.011, 5.786, 11.156], [-2.951, 2.945, 11.21], [-3.806, 1.547, 12.416], [-8.323, 4.465, 12.443], [-3.82, 4.314, 12.452], [-8.352, 1.419, 12.406], [-1.364, 2.952, 12.458], [-6.112, 2.956, 12.463], [-5.981, 5.829, 12.469], [-1.419, 5.866, 12.506], [-0.771, 4.421, 14.578], [-3.048, 2.946, 14.598], [-0.772, 1.49, 14.58], [-5.335, 1.531, 14.607], [-3.09, 5.858, 14.628], [-7.594, 5.888, 14.627], [-5.347, 4.38, 14.644], [-7.63, 2.956, 14.711], [-1.506, 5.863, 16.84], [-1.489, 2.96, 16.865], [-8.332, 4.432, 16.862], [-6.044, 5.872, 16.867], [-8.339, 1.492, 16.878], [-6.057, 2.951, 16.892], [-3.771, 4.398, 16.852], [-3.773, 1.518, 16.858], [-3.064, 5.858, 19.075], [-3.065, 2.962, 19.079], [-0.782, 4.413, 19.077], [-7.613, 5.862, 19.095], [-0.79, 1.5, 19.084], [-7.624, 2.959, 19.084], [-5.343, 4.413, 19.084], [-5.341, 1.497, 19.105], [-1.497, 5.852, 21.289], [-1.504, 2.968, 21.282], [-8.327, 4.408, 21.304], [-6.045, 5.857, 21.337], [-8.33, 1.515, 21.3], [-6.044, 2.955, 21.292], [-3.783, 4.42, 21.31], [-3.766, 1.506, 21.296]]}, "structure_relaxed_in_r2scan": {"lattice_angstrom": [[0.0, 5.808, 0.0], [-9.115, 0.0, 0.0], [-2.442, 1.193, 38.862]], "species": ["Re", "Re", "Re", "Re", "Re", "Re", "Re", "Re", "Re", "Re", "Re", "Re", "Re", "Re", "Re", "Re", "O", "O", "O", "O", "O", "Ga", "Ga", "Ga", "Ga", "Ga", "O", "O", "O", "O", "O", "O", "Ga", "Ga", "Ga", "Ga", "Ga", "Ga", "O", "O", "O", "O", "O", "O", "O", "O", "O", "O", "O", "O", "Ga", "Ga", "Ga", "Ga", "Ga", "Ga", "O", "O", "O", "O", "O", "O", "Ga", "Ga", "Ga", "Ga", "Ga", "Ga", "O", "O", "O", "O", "O", "O", "O", "O", "O", "O", "O", "O", "Ga", "Ga", "Ga", "Ga", "Ga", "Ga", "O", "O", "O", "O", "O", "O", "Ga", "Ga", "Ga", "Ga", "Ga", "Ga", "O", "O", "O", "O", "O", "O", "O", "O", "O", "O", "O", "Ga", "Ga", "Ga", "O", "Ga", "Ga", "Ga", "O", "O", "O", "O", "O", "O", "Ga", "Ga", "Ga", "Ga", "O", "O", "O", "Re", "Re", "Re", "Re", "Re", "Re", "Re", "Re", "Re", "Re", "Re", "Re", "Re", "Re", "Re", "Re", "Re", "Re", "Re", "Re", "Re", "Re", "Re", "Re", "Re", "Re", "Re", "Re", "Re", "Re", "Re", "Re", "Re", "Re", "Re", "Re", "Re", "Re", "Re", "Re"], "cartesian_positions_angstrom": [[-5.311, 4.68, -15.414], [-7.579, 0.326, -15.315], [-5.215, 1.768, -15.28], [-3.001, 0.264, -15.224], [-0.742, 1.782, -15.296], [-7.583, 3.198, -15.317], [-0.721, 4.681, -15.277], [-2.992, 3.205, -15.173], [-5.978, 3.287, -13.348], [-5.864, 0.393, -13.3], [-3.745, 4.584, -13.156], [-8.145, 4.714, -13.165], [-8.225, 1.708, -13.13], [-1.37, 3.376, -13.129], [-1.446, 0.424, -13.121], [-3.62, 1.613, -12.793], [-5.083, 1.044, -11.469], [-4.175, 4.34, -11.089], [-7.716, 4.669, -11.099], [-7.914, 1.751, -11.077], [-1.334, 3.782, -10.859], [-3.025, 2.901, -10.725], [-8.708, 3.27, -10.466], [-1.531, -0.023, -10.417], [-4.598, -0.056, -10.01], [-7.632, 0.322, -9.96], [-2.987, 0.094, -9.123], [-0.106, 0.065, -9.061], [-6.102, 0.098, -8.982], [-3.042, 2.886, -8.852], [-6.113, 2.941, -8.848], [-9.025, 2.91, -8.698], [-4.614, 2.948, -7.866], [-1.52, 2.955, -7.805], [-7.478, 2.981, -7.682], [-3.029, -0.013, -7.116], [-0.03, 5.778, -7.083], [-6.064, 5.78, -7.029], [-4.534, 4.587, -7.022], [-1.539, 4.572, -6.972], [-7.603, 4.616, -6.895], [-1.524, 1.358, -6.87], [-4.542, 1.357, -6.875], [-7.595, 1.338, -6.835], [-3.04, 0.161, -5.042], [-0.017, 0.166, -5.031], [-6.056, 0.166, -5.021], [-3.038, 2.77, -4.931], [0.0, 2.77, -4.931], [-6.076, 2.77, -4.931], [-1.519, 1.561, -4.864], [-7.596, 1.561, -4.864], [-4.557, 1.561, -4.864], [-3.038, 4.38, -4.054], [0.0, 4.38, -4.054], [-6.076, 4.38, -4.054], [-1.519, 4.423, -3.02], [-7.596, 4.423, -3.02], [-4.557, 4.423, -3.02], [-1.519, 1.426, -2.931], [-7.596, 1.426, -2.931], [-4.557, 1.426, -2.931], [0.0, 1.469, -1.897], [-6.076, 1.469, -1.897], [-3.038, 1.469, -1.897], [-1.519, 4.288, -1.087], [-7.596, 4.288, -1.087], [-4.557, 4.288, -1.087], [0.0, 3.079, -1.02], [-6.076, 3.079, -1.02], [-3.038, 3.079, -1.02], [0.0, 5.69, -0.913], [-6.076, 5.69, -0.913], [-3.038, 5.69, -0.913], [-1.519, 4.504, 0.913], [-7.596, 4.504, 0.913], [-4.557, 4.504, 0.913], [-1.519, 1.308, 1.02], [-7.596, 1.308, 1.02], [-4.557, 1.308, 1.02], [0.0, 0.099, 1.087], [-6.076, 0.099, 1.087], [-3.038, 0.099, 1.087], [-1.519, 2.918, 1.897], [-7.596, 2.918, 1.897], [-4.557, 2.918, 1.897], [0.0, 2.961, 2.931], [-6.076, 2.961, 2.931], [-3.038, 2.961, 2.931], [0.0, 5.772, 3.02], [-6.076, 5.772, 3.02], [-3.038, 5.772, 3.02], [-7.596, 0.006, 4.054], [-4.557, 0.006, 4.054], [-1.519, 0.006, 4.054], [0.0, 2.826, 4.864], [-6.076, 2.826, 4.864], [-3.038, 2.826, 4.864], [-7.596, 1.616, 4.931], [-4.557, 1.616, 4.931], [-1.519, 1.616, 4.931], [-7.642, 4.216, 5.045], [-4.514, 4.246, 5.054], [-1.525, 4.241, 5.071], [-3.051, 3.098, 6.874], [-6.068, 3.063, 6.813], [-9.14, 2.951, 6.934], [-6.096, 5.629, 6.83], [-9.102, 5.631, 6.999], [-4.591, 4.463, 7.08], [-1.449, 4.397, 7.035], [-7.596, 4.411, 7.071], [-3.044, 5.664, 7.279], [-6.174, 1.43, 7.642], [-3.141, 1.667, 7.975], [-9.195, 1.352, 8.022], [-7.54, 1.461, 8.886], [-4.763, 1.493, 8.864], [-1.678, 1.248, 9.003], [-1.427, 4.178, 8.977], [-4.498, 4.425, 9.033], [-7.482, 4.304, 8.975], [-2.853, 5.258, 9.398], [0.114, 3.916, 9.975], [-5.994, 4.398, 10.267], [-6.1, 1.459, 10.411], [0.092, 0.097, 11.116], [-3.016, 5.79, 11.201], [-3.019, 2.95, 11.354], [-3.861, 1.488, 12.505], [-8.429, 4.305, 12.362], [-3.865, 4.375, 12.546], [-8.423, 1.514, 12.382], [-1.473, 2.942, 12.6], [-6.196, 2.937, 12.532], [-6.069, 5.817, 12.529], [-1.432, 5.854, 12.571], [-0.852, 4.42, 14.631], [-3.125, 2.953, 14.644], [-0.864, 1.484, 14.652], [-5.429, 1.513, 14.674], [-3.146, 5.866, 14.634], [-7.68, 5.892, 14.518], [-5.451, 4.394, 14.7], [-7.706, 2.989, 14.73], [-1.505, 5.86, 16.897], [-1.506, 2.963, 16.916], [-8.327, 4.427, 16.895], [-6.08, 5.865, 16.905], [-8.319, 1.49, 16.899], [-6.024, 2.955, 16.935], [-3.78, 4.422, 16.893], [-3.794, 1.504, 16.904], [-3.11, 5.859, 19.116], [-3.108, 2.97, 19.103], [-0.818, 4.426, 19.068], [-7.662, 5.868, 19.18], [-0.832, 1.51, 19.047], [-7.673, 2.954, 19.015], [-5.395, 4.421, 19.168], [-5.384, 1.5, 19.193], [-1.487, 5.866, 21.298], [-1.502, 2.962, 21.284], [-8.346, 4.394, 21.319], [-6.036, 5.864, 21.389], [-8.349, 1.537, 21.3], [-6.051, 2.963, 21.294], [-3.774, 4.433, 21.339], [-3.751, 1.522, 21.336]]}}], "notes_on_the_results": {"notes": ["at electron barriers under 0.31 eV the Fermi level is inside r²SCAN's own conduction band, whose electrons may hold the barrier up", "the search could add or remove atoms at the chemical potentials given, as if from a reservoir, and the interface energy includes what that gained; had the two crystals been their only source, with pure elements left over, the same cells would give 2.80 J/m², or less if those elements reacted in turn", "the valence edge is the highest level on the k-mesh, without spin–orbit coupling, so the gap and the hole barrier may be a little over this method's converged values"]}, "run_times": ["structure search with the learned potential PET-MAD, 3 runs (169 to 227 atoms): 597 to 1,118 s each on 16 vCPUs (AMD EPYC, Intel Xeon).", "r²SCAN relaxation, 2 runs (169 atoms): 366 to 693 s each on 16 vCPUs (AMD EPYC).", "r²SCAN single point (169 atoms): 757 s on 16 vCPUs (AMD EPYC).", "r²SCAN single point (169 atoms): 319 s on 16 vCPUs (AMD EPYC)."]}